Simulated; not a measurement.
{"formula": "Sr3Au6Ge2Si", "space_group": "P-3m1", "property": "relaxed structure and formation energy", "method": {"name": "r²SCAN", "program": "dft", "known_error": "On alloys and other crystals with few anions or none in our tests, it missed measured formation enthalpies by 0.05 eV per atom and volumes by 1.5% on average. Its competing phases and elements may have used any of our builds. Put on one zero, their energies agreed within 0.13 meV per atom in nine of ten, but about one magnetic run in fifty ended in another state."}, "notes": ["A learned potential took the relaxation's first steps, and DFT finished it. No distortion of lower symmetry was looked for, except any that an order of spins or orbitals brings, so the crystal may be unstable against one.", "The values with spin–orbit coupling rest on a further run, with no atom moved. All the others leave it out.", "The hull is built from a list of measured and predicted phases of these elements, in the same method. Most of those were relaxed by a learned potential and then loosely by DFT, which in a few left the potential's cell as it was.", "In our tests the cohesive energies of 22 transition metals missed by 0.4 eV per atom on average, and a compound carries its elements' errors in proportion.", "The states at the Fermi level are averaged over about 0.1 eV.", "A label such as Sr1 counts that element's sites, in the structure's order.", "The formation energy is relative to fcc Sr (ferromagnetic in r²SCAN, unlike the real metal; the moments lower that metal by about 8 meV per Sr atom), fcc Au, diamond Ge and diamond Si.", "Our list of phases has no other structure of this formula, so none was compared."], "values": {"formation_energy_eV_per_atom": -0.544, "energy_above_hull_meV_per_atom": 106, "cohesive_energy_eV_per_atom": 3.74, "band_gap_eV": 0.0, "states_at_fermi_level_per_eV_per_atom": 0.36, "unenhanced_sommerfeld_coefficient_mJ_per_K2_per_mol_of_atoms": 0.85, "density_g_per_cm3": 9.02, "volume_Å3_per_atom": 24.83, "magnetic_order": "none", "formation_energy_with_spin_orbit_eV_per_atom": -0.544, "band_gap_with_spin_orbit_eV": 0.0, "states_at_fermi_level_with_spin_orbit_per_eV_per_atom": 0.37, "dimensions_of_bonding": 3, "is_polar": false, "nearest_neighbours_Å": {"Au–Si": 2.44, "Au–Ge": 2.53, "Sr–Ge": 3.19, "Sr–Au": 3.31}, "neighbours": {"Sr1": "6 Au at 3.31 Å and 6 Ge at 3.89 Å", "Sr2": "1 Ge at 3.19 Å and 9 Au (6 at 3.31 and 3 at 3.39 Å)", "Au": "1 Si at 2.44 Å, 1 Ge at 2.53 Å (Si–Au–Ge 168°), 4 Au (2 at 3.06 and 2 at 3.37 Å) and 4 Sr (3 at 3.31 and 1 at 3.39 Å)", "Ge": "3 Au at 2.53 Å and 4 Sr (1 at 3.19 and 3 at 3.89 Å) [3 more Sr at 4.13 Å]", "Si": "6 Au at 2.44 Å [octahedron]"}, "shortest_distances_of_other_pairs_Å": {"Sr–Si": 3.94}, "lowest_mixture_of_other_formulas": [{"formula": "SrAu3Si", "space_group": "P4/nmm", "share_of_atoms": 0.417, "formation_energy_eV_per_atom": -0.606, "structure_is_by_analogy": true}, {"formula": "SrAuGe", "space_group": "Imm2", "share_of_atoms": 0.375, "formation_energy_eV_per_atom": -0.752, "structure_is_from": "our own calculations"}, {"formula": "SrAu3Ge", "space_group": "P4/nmm", "share_of_atoms": 0.208, "formation_energy_eV_per_atom": -0.554, "structure_is_from": "the Materials Project"}], "energy_above_that_mixture_meV_per_atom": 106}, "structure": {"cell": {"a": 6.603, "c": 7.89}, "sites": [["Sr", "1a", 0, 0, 0], ["Sr", "2d", "1/3", "2/3", 0.3037], ["Au", "6i", 0.1787, 0.8213, 0.67], ["Ge", "2d", "1/3", "2/3", 0.8991], ["Si", "1b", 0, 0, 0.5]], "relaxed_in": "r²SCAN", "before_relaxation": {"source": "a calculated one from the Alexandria database", "space_group": "P-3m1", "cell": {"a": 6.646, "c": 7.982}, "sites": [["Sr", "1a", 0, 0, 0], ["Sr", "2d", "1/3", "2/3", 0.3097], ["Au", "6i", 0.1772, 0.8228, 0.676], ["Ge", "2d", "1/3", "2/3", 0.9054], ["Si", "1b", 0, 0, 0.5]]}}, "notes_on_the_results": {"notes": ["No lower state came from starting with parallel spins."]}, "run_times": {"relaxation_and_ground_state": ["The learned potential PET-MAD, first guess at the structure, which DFT may not use (12 atoms): 13 s on 4 vCPUs (AMD EPYC).", "r²SCAN single point, 4 runs (12 atoms): from 16 s (36 k-points, spin-polarised) to 42 s (135 k-points, spin-polarised, light settings) on 4 vCPUs (Intel Xeon), summing to 1.7 min.", "r²SCAN single point (12 atoms, 448 k-points): 17 s on 16 vCPUs (Intel Xeon).", "r²SCAN relaxation (12 atoms, 144 k-points, 6 steps): 19 s on 16 vCPUs (Intel Xeon).", "r²SCAN single point with band energies (12 atoms, 144 k-points, bands at 125 k-points): 31 s on 16 vCPUs (Intel Xeon).", "r²SCAN single point with density of states (12 atoms, 100 k-points, 800-point k-mesh for the density of states): 21 s on 16 vCPUs (Intel Xeon).", "r²SCAN+SOC single point with density of states (12 atoms, 100 k-points, 800-point k-mesh for the density of states): 22 s on 16 vCPUs (AMD EPYC).", "Together these used 37 vCPU-minutes."]}}